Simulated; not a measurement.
{"formula": "Hf3Mn8Al", "space_group": "P3m1", "property": "relaxed structure and formation energy", "method": {"name": "r²SCAN", "program": "dft", "known_error": "On magnetic metals in our tests, it missed measured formation enthalpies by 0.08 eV per atom and volumes by 2% on average. Its competing phases and elements may have used any of our builds. Put on one zero, their energies agreed within 0.13 meV per atom in nine of ten, but about one magnetic run in fifty ended in another state."}, "notes": ["A learned potential took the relaxation's first steps, and DFT finished it. No distortion of lower symmetry was looked for, except any that an order of spins or orbitals brings, so the crystal may be unstable against one.", "The values with spin–orbit coupling rest on a further run, with no atom moved and the spins started along c. All the others leave it out.", "The hull is built from a list of measured and predicted phases of these elements, in the same method. Most of those were relaxed by a learned potential and then loosely by DFT, which in a few left the potential's cell as it was.", "In our tests the cohesive energies of 22 transition metals missed by 0.4 eV per atom on average, and a compound carries its elements' errors in proportion.", "The states at the Fermi level are averaged over about 0.1 eV.", "A label such as Hf1 counts that element's sites, in the structure's order.", "The formation energy is relative to hcp Hf, antiferromagnetic δ-Mn (lower in r²SCAN than its usual form) and fcc Al.", "Our list of phases has no other structure of this formula, so none was compared.", "r²SCAN can give a metal moments that are too large, or that the real one lacks, and can choose the wrong order.", "r²SCAN's large moments on Mn made several metals' volumes over 5% too large in our tests."], "caution": "Some of these results are doubtful; see the notes after them.", "structure": {"cell": {"a": 5.094, "c": 8.132}, "sites": [["Hf", "1a", 0, 0, 0], ["Hf", "1a", 0, 0, 0.3653], ["Hf", "1b", "1/3", "2/3", 0.5137], ["Mn", "1c", "2/3", "1/3", 0.4345], ["Mn", "1c", "2/3", "1/3", 0.9352], ["Mn", "3d", 0.495, 0.505, 0.1853], ["Mn", "3d", 0.8382, 0.1618, 0.6888], ["Al", "1b", "1/3", "2/3", 0.8774]], "relaxed_in": "r²SCAN", "before_relaxation": {"source": "a calculated one, made by putting other elements into a structure from the Materials Project or the Crystallography Open Database and relaxing it with the learned potential PET-OMat", "space_group": "P3m1", "cell": {"a": 4.835, "c": 8.02}, "sites": [["Hf", "1a", 0, 0, 0], ["Hf", "1a", 0, 0, 0.3766], ["Hf", "1b", "1/3", "2/3", 0.5143], ["Mn", "1c", "2/3", "1/3", 0.4385], ["Mn", "1c", "2/3", "1/3", 0.939], ["Mn", "3d", 0.4934, 0.5066, 0.1882], ["Mn", "3d", 0.8383, 0.1617, 0.6962], ["Al", "1b", "1/3", "2/3", 0.8803]]}}, "values": {"formation_energy_eV_per_atom": -0.167, "energy_above_hull_meV_per_atom": 35, "cohesive_energy_eV_per_atom": 4.21, "band_gap_eV": 0.0, "states_at_fermi_level_per_eV_per_atom": 0.62, "unenhanced_sommerfeld_coefficient_mJ_per_K2_per_mol_of_atoms": 1.46, "density_g_per_cm3": 9.1, "volume_Å3_per_atom": 15.23, "magnetic_order": "antiferromagnetic", "kind_of_order_is_decided_in_this_method": true, "net_moment_μB_per_formula_unit": 0.0, "formation_energy_with_spin_orbit_eV_per_atom": -0.17, "band_gap_with_spin_orbit_eV": 0.0, "states_at_fermi_level_with_spin_orbit_per_eV_per_atom": 0.63, "dimensions_of_bonding": 3, "is_polar": true, "nearest_neighbours_Å": {"Mn–Mn": 2.47, "Mn–Al": 2.88, "Hf–Mn": 2.91}, "neighbours": {"Hf1": "12 Mn (3 at 2.91, 6 at 2.96 and 3 at 2.99 Å), 1 Hf at 2.97 Å and 3 Al at 3.11 Å", "Hf2": "12 Mn (6 at 2.94 and 6 at 2.99 Å) and 4 Hf (1 at 2.97 and 3 at 3.18 Å)", "Hf3": "12 Mn (6 at 2.92, 3 at 3.01 and 3 at 3.03 Å), 1 Al at 2.96 Å and 3 Hf at 3.18 Å", "Mn1": "6 Mn (3 at 2.53 and 3 at 2.56 Å) and 6 Hf (3 at 2.99 and 3 at 3.01 Å) [icosahedron]", "Mn2": "6 Mn (3 at 2.51 and 3 at 2.54 Å), 3 Al at 2.98 Å and 3 Hf at 2.99 Å [icosahedron]", "Mn3": "6 Mn at 2.47 to 2.62 Å, 1 Al at 2.88 Å and 5 Hf (2 at 2.94, 2 at 2.96 and 1 at 3.03 Å) [icosahedron]", "Mn4": "6 Mn at 2.47 to 2.62 Å, 4 Hf (1 at 2.91, 2 at 2.92 and 1 at 2.99 Å) and 2 Al at 2.97 Å [icosahedron]", "Al": "12 Mn (3 at 2.88, 6 at 2.97 and 3 at 2.98 Å) and 4 Hf (1 at 2.96 and 3 at 3.11 Å)"}, "lowest_mixture_of_other_formulas": [{"formula": "HfMn2", "space_group": "P6_3/mmc", "share_of_atoms": 0.708, "formation_energy_eV_per_atom": -0.192, "structure_is_from": "the Materials Project"}, {"formula": "Mn3Al", "space_group": "I4/mmm", "share_of_atoms": 0.25, "formation_energy_eV_per_atom": -0.186, "structure_is_from": "our own calculations"}, {"formula": "Hf2MnAl3", "space_group": "P6_3/mmc", "share_of_atoms": 0.042, "formation_energy_eV_per_atom": -0.489, "structure_is_from": "Alexandria"}], "energy_above_that_mixture_meV_per_atom": 35}, "notes_on_the_results": {"notes": ["The relaxed crystal is itself among the listed phases, one built by analogy with a form of Zr₃Mn₈Al.", "A non-collinear magnetic order, of which none was calculated, is likely to be lower.", "In its magnetic order, a distortion strains the crystal by up to 1.4% and shifts atoms by up to 0.06 Å, which is averaged out in the structure that is given."]}, "run_times": {"relaxation_and_ground_state": ["The learned potential PET-OMat, first guess at the structure, which DFT may not use (12 atoms): 7 s on 4 vCPUs (Intel Xeon).", "r²SCAN single point, 2 runs (12 atoms, spin-polarised): 29 s (75 k-points) and 1.8 min (600 k-points) on 4 vCPUs.", "r²SCAN relaxation (12 atoms, 288 k-points, spin-polarised, 6 steps): 79 s on 4 vCPUs (Intel Xeon 6975P-C).", "r²SCAN single point, 21 runs (12 atoms, light settings): from 18 s (243 k-points) to 64 s (243 k-points, spin-polarised) on 4 vCPUs (AMD EPYC), summing to 12 min.", "r²SCAN single point, 54 runs (spin-polarised): from 16 s (24 atoms, 144 k-points, light settings) to 2.5 min (12 atoms, 243 k-points, light settings) on 16 vCPUs (AMD EPYC), summing to 33 min.", "r²SCAN single point, 2 runs (12 atoms, spin-polarised, light settings): 63 s (240 k-points) and 72 s (196 k-points) on 4 vCPUs (AMD EPYC).", "r²SCAN single point (12 atoms, 243 k-points, spin-polarised, light settings): 5.7 min on 32 vCPUs (AMD EPYC).", "r²SCAN relaxation, 17 runs (spin-polarised): from 26 s (12 atoms, 243 k-points, 7 steps) to 2.5 min (24 atoms, 128 k-points, 9 steps) on 16 vCPUs, summing to 18 min.", "r²SCAN single point with band energies (24 atoms, 240 k-points, bands at 192 k-points, spin-polarised): 3.4 min on 16 vCPUs (AMD EPYC).", "r²SCAN single point with density of states (24 atoms, 54 k-points, 432-point k-mesh for the density of states, spin-polarised): 79 s on 16 vCPUs (AMD EPYC).", "r²SCAN+SOC single point with density of states (24 atoms, 54 k-points, 432-point k-mesh for the density of states): 4.7 min on 16 vCPUs (AMD EPYC).", "Together these used 20 vCPU-hours."]}}